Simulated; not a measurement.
{"formula": "C5H10N2O5", "space_group": "C2/c", "property": "electric field gradients and quadrupole couplings", "method": {"name": "r²SCAN+rVV10", "program": "dft", "known_error": "In our tests on 74 crystals, 83 quadrupole couplings of various elements lay typically 10% from the measured ones, and within 25% four times in five, though small ones can be far off."}, "notes": ["The gradients are for atoms at rest. Vzz is the tensor's principal value of largest size. A coupling is the size of eQVzz/h, for the isotope's tabulated quadrupole moment Q (Stone, IAEA, INDC(NDS)-0833, 2021). A site's number counts its element's sites in the structure's order.", "Our tests had no ²H, and no ¹⁴N in a molecule. Where water or a CH₃, NH₃ or NH₄ group turns, a measured coupling is an average, and can be far smaller.", "The remaining notes are on the crystal's structure and ground state.", "In a crystal of molecules, the gap in r²SCAN+rVV10 was typically 35 to 45% narrower than by G₀W₀ in our tests."], "caution": "Some of these results are doubtful; see the notes after them.", "values": {"sites": {"C1": {"Vzz_1e21_V_per_m2": 2.83, "asymmetry": 0.19}, "C2": {"Vzz_1e21_V_per_m2": 3.99, "asymmetry": 0.85}, "C3": {"Vzz_1e21_V_per_m2": 0.79, "asymmetry": 0.88}, "H1": {"Vzz_1e21_V_per_m2": 3.45, "asymmetry": 0.18, "isotope": "2H", "quadrupole_coupling_size_MHz": 0.238, "highest_NQR_line_MHz": 0.19}, "H2": {"Vzz_1e21_V_per_m2": 2.04, "asymmetry": 0.2, "isotope": "2H", "quadrupole_coupling_size_MHz": 0.141, "highest_NQR_line_MHz": 0.113}, "H3": {"Vzz_1e21_V_per_m2": 3.16, "asymmetry": 0.2, "isotope": "2H", "quadrupole_coupling_size_MHz": 0.218, "highest_NQR_line_MHz": 0.175}, "H4": {"Vzz_1e21_V_per_m2": 2.76, "asymmetry": 0.05, "isotope": "2H", "quadrupole_coupling_size_MHz": 0.191, "highest_NQR_line_MHz": 0.146}, "H5": {"Vzz_1e21_V_per_m2": 2.63, "asymmetry": 0.03, "isotope": "2H", "quadrupole_coupling_size_MHz": 0.182, "highest_NQR_line_MHz": 0.138}, "O1": {"Vzz_1e21_V_per_m2": 12.9, "asymmetry": 0.45, "isotope": "17O", "quadrupole_coupling_size_MHz": 7.98, "highest_NQR_line_MHz": 2.31}, "O2": {"Vzz_1e21_V_per_m2": 12.2, "asymmetry": 0.28, "isotope": "17O", "quadrupole_coupling_size_MHz": 7.56, "highest_NQR_line_MHz": 2.23}, "O3": {"Vzz_1e21_V_per_m2": -14.1, "asymmetry": 0.17, "isotope": "17O", "quadrupole_coupling_size_MHz": 8.73, "highest_NQR_line_MHz": 2.6}, "N": {"Vzz_1e21_V_per_m2": -7.83, "asymmetry": 0.33, "Vzz_axis": "at 85° to the line to its nearest atom, an H", "isotope": "14N", "quadrupole_coupling_size_MHz": 3.87, "highest_NQR_line_MHz": 3.22}}}, "structure": {"cell": {"a": 18.584, "b": 6.438, "c": 6.179, "beta": 89.49}, "sites": [["C", "4e", 0, 0.2473, 0.25], ["C", "8f", 0.1601, 0.1256, 0.9161], ["C", "8f", 0.2169, 0.2887, 0.9418], ["H", "8f", 0.0583, 0.5062, 0.3368], ["H", "8f", 0.0615, 0.0887, 0.8238], ["H", "8f", 0.0954, 0.2641, 0.4], ["H", "8f", 0.1933, 0.4234, 0.0232], ["H", "8f", 0.2314, 0.3399, 0.778], ["O", "4e", 0, 0.0499, 0.25], ["O", "8f", 0.0976, 0.2041, 0.8561], ["O", "8f", 0.17, 0.0605, 0.4418], ["N", "8f", 0.0529, 0.3502, 0.3487]], "relaxed_in": "r²SCAN+rVV10", "starting_structure": "a measured one from the Crystallography Open Database"}, "ground_state": {"method": "r²SCAN+rVV10", "program": "dft", "energy_above_hull_meV_per_atom": 90, "magnetic_order": "none"}, "notes_on_the_results": {"notes": ["By Löwdin's projections, N's p orbital along the axis of Vzz holds 1.69 electrons, and the two across it 1.29 each on average. These counts move charge from anions to cations, so they compare only between sites with like neighbours, and to about 0.03 electron. In our tests such counts followed large changes of a gradient, but not always those of about 10%.", "Where the asymmetry is near 1, Vzz's sign and axis say little.", "The remaining notes are on the crystal's structure and ground state.", "Its volume ends 6% smaller than in the measured structure from which it began. The calculation leaves out thermal and zero-point expansion."]}, "run_times": {"this_property": ["r²SCAN+rVV10 single point with electric field gradients (44 atoms, 96 k-points): 12 s on 16 vCPUs (AMD EPYC).", "r²SCAN+rVV10 single point (44 atoms, 96 k-points): 15 s on 16 vCPUs (AMD EPYC).", "Together these used 7.2 vCPU-minutes."]}}